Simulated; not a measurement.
{"formula": "SrTiGeO5", "space_group": "C2/c", "property": "band gap under pressure", "method": {"name": "r²SCAN, from cells of slightly less and more volume with the shape and atoms relaxed, at 0 K", "program": "dft", "known_error": "In our tests of r²SCAN on nine mostly stiff crystals without moments, the gap's dE/d ln V was on average 1.0 eV from the measured one and its dE/dP 7 meV per GPa, though a soft crystal's error per GPa can be many times that."}, "notes": ["The remaining notes are on the crystal's structure and ground state.", "In a wide-gap oxide of Ti, V, Nb, Ta, Mo or W, the gap in r²SCAN is typically 0 to 15% below the measured edge of absorption, by our tests."], "caution": "Some of these results are doubtful; see the notes after them.", "structure": {"cell": {"a": 6.797, "b": 9.082, "c": 7.203, "beta": 113.32}, "sites": [["Sr", "4e", 0, 0.329, 0.25], ["Ti", "4a", 0, 0, 0], ["Ge", "4e", 0, 0.6863, 0.25], ["O", "4e", 0, 0.0583, 0.25], ["O", "8f", 0.0982, 0.2051, 0.6036], ["O", "8f", 0.1943, 0.433, 0.9165]], "relaxed_in": "r²SCAN", "starting_structure": "a guess, made by putting other elements into a known structure and scaling its cell"}, "values": {"gap_slope_with_pressure_meV_per_GPa": 29.7, "gap_slope_with_log_volume_eV": -3.64, "least_direct_gap_slope_with_log_volume_eV": null, "hydrostatic_bulk_modulus_GPa": 123}, "ground_state": {"method": "r²SCAN", "program": "dft", "energy_above_hull_meV_per_atom": 0, "band_gap_eV": 3.25, "magnetic_order": "none"}, "notes_on_the_results": {"notes": ["With 2% less and more volume (steps of 0.02 in ln V), and the shape and atoms relaxed, the pressure changes by +2.54 and −2.36 GPa, which is a bulk modulus of 123 GPa. Each 1% of volume changes a by 0.51%, b by 0.24% and c by 0.38%, and the angles too.", "The r²SCAN gap changes by +73 meV when squeezed and by −72 meV when stretched, so dE/d ln V is −3.64 eV and dE/dP is 29.7 meV per GPa.", "The least direct gap changes by +34 meV when squeezed and by −58 meV when stretched. Those make no single slope. The squeezed side alone gives a dE/d ln V of −1.68 eV and the stretched side −2.91, and neither counts as a result."]}, "run_times": {"this_property": ["r²SCAN relaxation in a fixed cell, 7 runs (16 atoms, 192 k-points): from 13 s (2 steps) to 24 s (5 steps) on 16 vCPUs (AMD EPYC), summing to 2.1 min.", "r²SCAN single point with band energies, 3 runs (16 atoms, 48 k-points, bands at 60 k-points): 6 to 8 s each on 16 vCPUs (AMD EPYC), summing to 21 s.", "Together these used 39 vCPU-minutes."]}}